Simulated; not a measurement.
{"formula": "Na3IrCl7", "space_group": "Cm", "property": "Bader charges", "method": {"name": "r²SCAN+rVV10, with Bader's analysis of the density", "program": "our DFT code", "known_error": "In our tests on over 100 crystals, our DFT code's and VASP's mean charges of an element differed by 0.01 e in the median, and by about 0.3 e at most, in perchlorates, where our DFT code's match a calculation with all the electrons."}, "notes": ["Sites are numbered by element in the order of the structure's list, and are given only where an element's atoms differ by 0.05 e or more.", "A Bader charge is not an oxidation state: in a salt it's usually smaller, and in an alloy it also counts how the atoms share the space.", "Our own script averages the atoms' charges, and gives any maximum of the density on a bond between two like atoms of a non-metal or metalloid to those atoms.", "The values leave out spin–orbit coupling.", "The remaining notes are on the crystal's structure and ground state.", "The ground state's two gaps alone don't show whether spin–orbit coupling has inverted the bands.", "Without a U, the gap in r²SCAN+rVV10 of a compound with moments on an open d shell can be several times too narrow.", "The magnetic orders were compared without spin–orbit coupling, which is strong on Ir, and can change which is lowest.", "r²SCAN+rVV10 can choose the wrong magnetic order, or give one to a crystal that really has none."], "caution": "The crystal's structure or ground state is in some doubt; see the notes after the results.", "structure": {"cell": {"a": 10.625, "b": 8.454, "c": 6.64, "beta": 95.69}, "sites": [["Na", "2a", 0, 0, 0], ["Na", "4b", 0.1662, 0.273, 0.4752], ["Ir", "2a", 0.6604, 0, 0.975], ["Cl", "2a", 0.0669, 0, 0.3918], ["Cl", "2a", 0.5317, 0, 0.2441], ["Cl", "2a", 0.7934, 0, 0.7066], ["Cl", "4b", 0.0326, 0.3068, 0.8083], ["Cl", "4b", 0.2872, 0.3052, 0.1307]], "relaxed_in": "r²SCAN+rVV10", "starting_structure": "a calculated one from the Alexandria database"}, "values": {"mean_charges_e": {"Na": 0.89, "Ir": 1.25, "Cl": -0.56}, "charges_of_unlike_sites_e": {"Cl1": -0.83, "Cl2": -0.54, "Cl3": -0.58, "Cl4": -0.51, "Cl5": -0.47}, "mean_basin_volumes_Å3": {"Na": 9.7, "Ir": 14.1, "Cl": 32.1}}, "ground_state": {"method": "r²SCAN+rVV10", "program": "our DFT code", "energy_above_hull_meV_per_atom": 82, "magnetic_order": "ferromagnetic", "kind_of_order_is_decided_in_this_method": false}, "notes_on_the_results": {"notes": ["The basins leave out 10% of the cell, where the density is under 0.001 electrons per bohr³.", "The remaining notes are on the crystal's structure and ground state.", "The magnetic order is undecided, since the lowest states are too close to rank with confidence.", "The gap depends on the order: in r²SCAN+rVV10 and on the same k-points, another state, with opposed spins and no net moment, has a gap that is 0.13 eV wider.", "Spin–orbit coupling takes the ground state's largest spin moment from 0.54 to 0.35 μB."]}, "run_times": {"this_property": ["Our DFT code, r²SCAN+rVV10 single point with Bader charges (11 atoms, 144 k-points, spin-polarised): 72 s on 16 vCPUs (Intel Xeon)."]}}